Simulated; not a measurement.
{"formula": "C6H7Cl2N", "space_group": "P-1", "property": "orbital make-up of the electronic states", "method": {"name": "r²SCAN+rVV10, with Löwdin's projections of the states", "program": "our DFT code", "known_error": "In our tests on 61 crystals, our DFT code and VASP agreed within 0.05 eV on a centre and 1 point on a share nine times in ten, but another choice of orbitals often changes a share by 10 to 60% of itself, and typically moves a centre by 0.1 eV, or by 0.3 for an early metal's d and 0.7 for a metal's p."}, "notes": ["Our DFT code projects the states on free atoms' orbitals, made orthogonal by Löwdin's method, and our own script averages over energy, so counts and shares are approximate.", "A shell's centre is the mean energy of the middle 80% of its filled states, over all its element's atoms, and its marks are the means around their 10% and 90% points. Its count includes its share of the bonds, so a formally empty shell has one too.", "Energies are from the valence-band top, and states are counted down to −12 eV. A shell may have gaps between its marks, so its centre is a mean and needn't be a level. Weight in a distant band can pull a mark far out, and the centre too.", "The shares of the highest filled and the lowest empty state are means over any states that are degenerate with them. Those within 0.3 eV can differ, since a flatter band nearby can outweigh that state.", "The rest of the states lies in shells that aren't named, such as most elements' outer s, or in no orbital, as between the atoms.", "The remaining notes are on the crystal's structure and ground state.", "In a crystal of molecules, the gap in r²SCAN+rVV10 was typically 35 to 45% narrower than by G₀W₀ in our tests."], "caution": "Some of these results are doubtful; see the notes after them.", "values": {"filled_shells": {"C 2p": {"electrons_per_atom": 2.7, "centre_eV": -5.3, "lower_mark_eV": -9.4, "upper_mark_eV": -1.9}, "H 1s": {"electrons_per_atom": 0.6, "centre_eV": -6.24, "lower_mark_eV": -10.2, "upper_mark_eV": -3.2}, "N 2p": {"electrons_per_atom": 3.4, "centre_eV": -7.0, "lower_mark_eV": -11.1, "upper_mark_eV": -2.8}, "Cl 3p": {"electrons_per_atom": 5.4, "centre_eV": -1.3, "lower_mark_eV": -4.6, "upper_mark_eV": -0.2}}, "shares_within_0.3_eV_of_the_valence_band_top_percent": {"Cl 3p": 96, "C 2p": 3, "the rest": 1}, "shares_within_0.3_eV_of_the_conduction_band_bottom_percent": {"C 2p": 70, "N 2p": 22, "H 1s": 4, "Cl 3p": 1, "the rest": 4}, "shares_of_the_highest_filled_state_percent": {"Cl 3p": 95, "C 2p": 3, "the rest": 1}, "shares_of_the_lowest_empty_state_percent": {"C 2p": 68, "N 2p": 23, "H 1s": 4, "Cl 3p": 1, "the rest": 4}}, "structure": {"cell": {"a": 6.809, "b": 7.405, "c": 7.414, "alpha": 70.96, "beta": 76.99, "gamma": 72.5}, "sites": [["C", "2i", 0.1439, 0.1863, 0.2168], ["C", "2i", 0.2071, 0.1143, 0.0577], ["C", "2i", 0.2513, 0.4759, 0.0416], ["C", "2i", 0.2928, 0.2275, 0.8852], ["C", "2i", 0.317, 0.411, 0.8792], ["C", "2i", 0.3581, 0.1701, 0.702], ["H", "2i", 0.0734, 0.1081, 0.3544], ["H", "2i", 0.1129, 0.4211, 0.3212], ["H", "2i", 0.1878, 0.9702, 0.0726], ["H", "2i", 0.2618, 0.6152, 0.0514], ["H", "2i", 0.2592, 0.2754, 0.5967], ["H", "2i", 0.3838, 0.5015, 0.7466], ["H", "2i", 0.5198, 0.1757, 0.6459], ["N", "2i", 0.1653, 0.3638, 0.204], ["Cl", "2i", 0.1675, 0.6732, 0.4062], ["Cl", "2i", 0.3343, 0.9305, 0.7207]], "relaxed_in": "r²SCAN+rVV10", "starting_structure": "a measured one from the Crystallography Open Database"}, "ground_state": {"method": "r²SCAN+rVV10", "program": "our DFT code", "energy_above_hull_meV_per_atom": 189, "magnetic_order": "none"}, "notes_on_the_results": {"notes": ["What a shell has below the lowest energy that is counted, as in the 2s bands of N, O and F, is left out, so its count can be short. That limit may run through a band here, so the marks and centres of H 1s and N 2p may depend on it."]}, "run_times": {"this_property": ["Our DFT code, r²SCAN+rVV10 single point with density of states (32 atoms, 4×4×4 k-mesh, 576-point k-mesh for the density of states): 58 s on 16 vCPUs (AMD EPYC)."]}}